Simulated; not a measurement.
{"material": "amorphous Si₄₃Se₅₇", "family": "selector and phase-change alloys", "design": {"base": "Se", "second": "Si", "second_percent": 43, "third": null, "third_percent": 0, "fourth": null, "fourth_percent": 0}, "nominal_atomic_percent": {"Se": 57.0, "Si": 43.0}, "method": "One cell of this glass, which learned potentials quenched from the melt and DFT then relaxed. One cell's values scatter about the glass's. The melts were cooled under a load, which was chosen to bring six trial glasses near their measured densities. So fast a quench leaves more disorder than a real glass has, and the composition may really crystallise or unmix. VASP then calculated the cells in r²SCAN+rVV10 at one k-point, without spin. A cell counts as relaxed if no force is over 0.15 eV/Å. A learned potential proposes how the ions follow a strain or a field, and directions in which it slides are pinned. That can leave one cell's modulus a fifth too high. The moduli are Voigt's averages, an upper bound. Neighbours are counted within 0.4 Å of the sum of their covalent radii but not across four-membered rings, and their means are over the atoms. The mean bond length averages each kind of bond's median. The formation energy is from the elements' crystals and molecules, whose runs had their own cutoff and k-meshes, with no correction. The electrons' responses are plain r²SCAN's. The spectrum is of independent electrons on a finer mesh, with the empty bands raised by HSE06's shift. Tauc's line is fitted where α is 100,000 to 400,000 per cm. The index is at 1550 nm, from that spectrum alone. The index leaves out the defects' absorption, below the Tauc gap or under 0.25 eV in r²SCAN. A nearly gapless cell's index can be a fifth from the others'.", "check_against_measurements": {"summary": "Against measurements on chalcogenide films and glasses, this method's mean error, and its root-mean-square error in a change, were: density 3% low and 4% (32 cases, and 1 with no value); Young's modulus 14% low and 20% (32 cases); index 7% high and 11% (18 cases); dielectric constant κ 4% high and 24% (8 cases, and 2 with no value); Tauc gap 22% low and 29% (27 cases). Over amorphous materials of all sorts, they were 1% high and 2% for 50 bond lengths, and 1% high and 13% for 53 coordination numbers. Between like materials the Tauc gap did no better than predicting no change. There were too few cases to judge dielectric constant κ. No formation energy or thermal conductivity was compared.", "properties": {"density": {"bar": "met", "least_change_taken_as_resolved": "10%"}, "Young's modulus": {"bar": "missed, with an error in a change of 20%, against a bar of 13% and 44% for predicting no change", "least_change_taken_as_resolved": "22%"}, "refractive index": {"bar": "missed, with an error in a change of 11%, against a bar of 3.5% and 22% for predicting no change", "least_change_taken_as_resolved": "13%"}, "mean bond length": {"bar": "missed, with an error in a change of 2.7% among films, against a bar of 2% and 22% for predicting no change", "least_change_taken_as_resolved": "4%"}, "mean coordination number": {"bar": "missed, with an error in a change of 13% (15% among films), against a bar of 10% and 69% for predicting no change", "least_change_taken_as_resolved": "17%"}}, "failed": {"Tauc gap, between like materials": "an error in a change of 29%, against a bar of 9% and 24% for predicting no change"}}, "atoms_in_the_cell": {"Se": 57, "Si": 43}, "density_g_per_cm3": 3.08, "youngs_modulus_gpa": 18.901, "mean_coordination": 2.88, "mean_bond_length_angstrom": 2.309, "formation_energy_ev_per_atom": -0.307, "bulk_modulus_gpa": 13.22, "shear_modulus_gpa": 7.49, "failures": [], "structure_from_the_learned_potential": {"cubic_cell_side_angstrom": 14.514, "positions_angstrom": {"Se": [[1.047, 8.484, 13.061], [3.526, 8.769, 4.222], [14.315, 6.618, 1.824], [10.461, 12.594, 9.608], [2.796, 14.282, 12.892], [3.337, 2.969, 0.458], [10.419, 6.477, 10.606], [2.356, 10.539, 1.482], [5.071, 5.479, 5.928], [0.704, 3.445, 7.356], [6.756, 0.316, 5.154], [8.32, 2.826, 14.307], [9.534, 9.962, 3.092], [13.783, 7.433, 10.219], [6.453, 2.964, 8.097], [1.567, 2.941, 11.638], [13.093, 4.343, 13.848], [1.143, 11.567, 5.023], [13.406, 5.093, 4.965], [3.154, 0.903, 8.794], [6.361, 0.024, 1.455], [5.295, 2.328, 11.768], [3.358, 4.904, 9.306], [0.113, 2.871, 2.186], [12.083, 8.029, 13.686], [8.693, 1.716, 10.999], [7.056, 8.207, 4.895], [11.725, 2.016, 5.891], [3.508, 8.268, 7.743], [11.178, 9.318, 8.515], [14.423, 14.201, 7.194], [9.421, 9.911, 11.807], [4.535, 12.455, 4.082], [9.128, 0.62, 7.725], [6.783, 5.065, 10.825], [8.314, 6.398, 7.715], [2.559, 5.252, 3.56], [4.14, 11.104, 12.502], [11.686, 12.067, 1.493], [6.316, 8.646, 10.378], [4.117, 6.091, 12.941], [6.053, 13.63, 10.389], [6.197, 10.784, 7.511], [13.752, 0.301, 0.131], [12.797, 3.41, 10.196], [10.572, 14.191, 13.29], [13.747, 14.2, 3.598], [11.718, 11.842, 5.982], [13.657, 14.296, 11.048], [8.639, 6.805, 13.647], [1.707, 11.804, 9.37], [5.342, 7.918, 1.275], [10.632, 1.229, 2.178], [7.834, 12.028, 14.003], [8.37, 3.676, 5.234], [2.484, 0.799, 4.684], [13.11, 10.908, 11.472]], "Si": [[14.367, 1.757, 10.294], [3.192, 8.434, 1.884], [11.097, 10.578, 10.432], [12.515, 0.737, 12.783], [8.217, 11.483, 6.735], [7.269, 1.478, 12.78], [8.518, 13.687, 6.064], [9.581, 3.306, 12.42], [3.123, 6.56, 10.896], [4.032, 8.573, 9.96], [7.946, 10.343, 4.688], [2.529, 5.019, 14.228], [7.604, 12.59, 1.707], [1.838, 13.554, 6.079], [11.703, 0.549, 4.12], [2.88, 10.994, 3.695], [5.049, 12.165, 8.936], [3.405, 1.944, 12.953], [11.989, 2.99, 12.337], [6.339, 11.271, 3.234], [13.808, 2.929, 5.633], [5.746, 9.007, 3.24], [8.796, 5.427, 11.809], [7.678, 1.911, 6.527], [0.611, 4.722, 12.87], [2.063, 6.379, 1.609], [6.619, 6.694, 9.241], [0.387, 1.586, 4.064], [7.064, 4.724, 6.765], [10.381, 13.26, 4.732], [4.623, 6.304, 8.002], [10.336, 11.281, 7.715], [4.816, 13.276, 12.347], [11.657, 14.216, 0.787], [10.214, 7.865, 12.412], [3.616, 10.852, 10.27], [6.577, 13.93, 13.761], [0.986, 1.382, 8.29], [3.085, 13.204, 8.094], [9.762, 12.214, 2.719], [13.513, 8.757, 12.081], [0.917, 6.672, 11.592], [0.305, 4.892, 3.235]]}}, "structure_relaxed_by_dft": {"cubic_cell_side_angstrom": 14.547, "positions_angstrom": {"Se": [[1.071, 8.537, 13.129], [3.498, 8.754, 4.199], [14.511, 6.442, 1.519], [10.435, 12.591, 9.653], [2.922, 0.157, 13.164], [4.1, 3.112, 0.941], [10.453, 6.547, 10.628], [2.353, 10.514, 1.487], [5.045, 5.521, 6.012], [0.677, 3.428, 7.225], [6.741, 0.322, 5.21], [8.461, 2.845, 14.369], [9.492, 10.004, 3.178], [13.876, 7.316, 10.35], [6.454, 2.965, 8.163], [1.277, 2.833, 11.495], [13.084, 4.373, 13.749], [1.14, 11.56, 5.049], [13.482, 5.024, 4.69], [2.965, 0.895, 8.896], [6.423, 0.035, 1.485], [5.52, 2.364, 11.935], [3.379, 4.973, 9.387], [0.377, 2.749, 2.056], [12.132, 8.065, 13.73], [8.818, 1.706, 11.027], [7.027, 8.263, 4.994], [11.781, 2.0, 5.808], [3.553, 8.367, 7.853], [11.112, 9.324, 8.519], [14.392, 14.184, 7.142], [9.468, 9.942, 11.884], [4.519, 12.463, 4.098], [9.16, 0.647, 7.726], [6.846, 5.071, 10.829], [8.315, 6.419, 7.753], [2.642, 5.305, 3.501], [3.99, 11.356, 12.583], [11.64, 12.062, 1.491], [6.337, 8.708, 10.449], [4.197, 6.167, 13.014], [5.948, 13.811, 10.422], [6.169, 10.909, 7.607], [13.705, 0.256, 0.021], [12.349, 3.335, 10.036], [10.518, 14.178, 13.292], [13.764, 14.16, 3.539], [11.676, 11.868, 6.0], [13.49, 14.372, 10.899], [8.696, 6.794, 13.696], [1.679, 11.776, 9.368], [5.437, 7.931, 1.349], [10.636, 1.198, 2.142], [7.751, 11.973, 14.082], [8.326, 3.699, 5.265], [2.498, 0.71, 4.656], [13.176, 10.874, 11.397]], "Si": [[14.127, 1.898, 10.206], [3.202, 8.356, 1.834], [11.111, 10.579, 10.458], [12.451, 0.721, 12.704], [8.185, 11.559, 6.783], [7.424, 1.468, 12.843], [8.538, 13.75, 6.071], [9.63, 3.32, 12.445], [3.163, 6.602, 11.021], [4.037, 8.642, 10.088], [7.892, 10.394, 4.764], [2.834, 4.548, 14.126], [7.576, 12.603, 1.728], [1.81, 13.56, 6.089], [11.733, 0.512, 4.059], [2.862, 10.983, 3.679], [4.993, 12.289, 9.028], [3.712, 2.382, 13.335], [11.98, 3.006, 12.287], [6.321, 11.301, 3.275], [13.864, 2.906, 5.477], [5.717, 9.037, 3.31], [8.851, 5.446, 11.822], [7.663, 1.93, 6.576], [0.689, 4.55, 12.929], [2.267, 6.204, 1.368], [6.647, 6.75, 9.308], [0.428, 1.499, 3.96], [7.045, 4.74, 6.824], [10.374, 13.3, 4.727], [4.635, 6.373, 8.088], [10.3, 11.303, 7.747], [4.75, 13.542, 12.466], [11.634, 14.204, 0.726], [10.258, 7.887, 12.471], [3.592, 10.943, 10.372], [6.646, 13.98, 13.808], [0.81, 1.388, 8.278], [3.004, 13.259, 8.136], [9.732, 12.249, 2.733], [13.583, 8.745, 12.112], [0.983, 6.621, 11.785], [0.456, 4.829, 3.042]]}}, "run_times": ["melt and quench on a learned NEP in LAMMPS, and an anneal on PET-MAD-S 1.6, 6 runs (100 atoms): 705 to 1,610 s each on 4 vCPUs (AMD EPYC, Intel Xeon).", "r²SCAN+rVV10 relaxation in VASP, 6 runs (100 atoms): 962 to 4,978 s each on 16 vCPUs (AMD EPYC, Intel Xeon).", "r²SCAN response to a field in VASP, 4 runs (100 atoms): 1,030 to 2,375 s each on 16 vCPUs (AMD EPYC).", "r²SCAN+rVV10 force constants in VASP, with no result, 2 runs: 266 to 444 s each on 16 vCPUs (AMD EPYC).", "r²SCAN+rVV10 elastic constants in VASP, 6 runs (100 atoms): 718 to 2,112 s each on 16 vCPUs (AMD EPYC, Intel Xeon).", "HSE06 levels in VASP, 4 runs (100 atoms): 116 to 367 s each on 16 vCPUs (AMD EPYC, Intel Xeon).", "r²SCAN optical spectrum in VASP, 4 runs (100 atoms): 440 to 597 s each on 16 vCPUs (AMD EPYC).", "r²SCAN+rVV10 force constants in VASP, 2 runs (100 atoms): 423 to 638 s each on 16 vCPUs (AMD EPYC, Intel Xeon)."]}